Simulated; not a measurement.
{"formula": "FePd3Au", "space_group": "C2/c", "property": "Bader charges", "method": {"name": "r²SCAN, with Bader's analysis of the density", "program": "our DFT code", "known_error": "In our tests on over 100 crystals, our DFT code's and VASP's mean charges of an element differed by 0.01 e in the median, and by about 0.3 e at most, in perchlorates, where our DFT code's match a calculation with all the electrons."}, "notes": ["Sites are numbered by element in the order of the structure's list, and are given only where an element's atoms differ by 0.05 e or more.", "A Bader charge is not an oxidation state: in a salt it's usually smaller, and in an alloy it also counts how the atoms share the space.", "Our own script averages the atoms' charges, and gives any maximum of the density on a bond between two like atoms of a non-metal or metalloid to those atoms.", "Electrons between the atoms, as in an electride, count as an atom's unless the density has a maximum there.", "The values leave out spin–orbit coupling.", "The remaining notes are on the crystal's structure and ground state.", "r²SCAN puts the magnetic metals Cr, Fe and Co too low in energy beside many of their compounds, so one that has been made can seem unstable, most of all where that element is among its competing phases.", "r²SCAN can give a metal moments that are too large, or that the real one lacks, and can choose the wrong order."], "values": {"mean_charges_e": {"Fe": 0.87, "Pd": -0.17, "Au": -0.35}, "charges_of_unlike_sites_e": {"Pd1": -0.12, "Pd2": -0.2, "Pd3": -0.2}, "mean_basin_volumes_Å3": {"Fe": 10.9, "Pd": 15.5, "Au": 17.6}}, "structure": {"cell": {"a": 4.776, "b": 13.852, "c": 4.777, "beta": 108.14}, "sites": [["Fe", "4e", 0, 0.1466, 0.25], ["Pd", "4e", 0, 0.5525, 0.25], ["Pd", "4e", 0, 0.7504, 0.25], ["Pd", "4e", 0, 0.9503, 0.25], ["Au", "4e", 0, 0.3485, 0.25]], "relaxed_in": "r²SCAN", "starting_structure": "a calculated one from the Alexandria database"}, "ground_state": {"method": "r²SCAN", "program": "our DFT code", "energy_above_hull_meV_per_atom": 31, "magnetic_order": "ferromagnetic"}, "run_times": {"this_property": ["Our DFT code, r²SCAN single point with Bader charges (10 atoms, 675 k-points, spin-polarised): 80 s on 16 vCPUs (AMD EPYC)."]}}